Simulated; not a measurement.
{"material": "amorphous Si₈₇Mg₁₃ oxynitride with 58% N", "nominal_atomic_percent": {"Mg": 5.31, "N": 34.32, "O": 24.85, "Si": 35.52}, "how_its_cells_were_made": "The learned potential PET-MAD-S 1.6 cooled 6 melts of about 99 atoms (starting temperature 3900 to 4300 K) at 86 to 95 K/ps, with its pressure corrected to DFT's, to 45% of their starting temperature, and then to 300 K in a few ps. VASP, in r²SCAN+rVV10 without spin, then relaxed each glass's atoms and volume at 0 K. Springs kept the hot anions from pairing. So fast a quench leaves more disorder than a real glass has, and the composition may really crystallise or unmix.", "cell": "Number 5 of 6. One cell's values scatter about the glass's.", "atoms_in_the_cell": {"Mg": 5, "N": 34, "O": 24, "Si": 35}, "structure": {"method": "A learned potential's quench, last relaxed in r²SCAN+rVV10 by our DFT code.", "cubic_cell_side_angstrom": 10.561, "positions_angstrom": {"Mg": [[6.65, 6.95, 2.16], [9.06, 5.91, 4.1], [2.51, 9.02, 7.76], [7.67, 9.13, 5.84], [1.8, 1.51, 1.61]], "N": [[3.53, 10.52, 6.74], [1.15, 2.41, 3.52], [3.76, 5.57, 0.3], [8.0, 2.61, 7.12], [6.42, 0.21, 6.16], [9.1, 1.75, 4.7], [10.3, 6.66, 0.03], [7.01, 5.0, 8.2], [9.08, 9.86, 7.1], [9.4, 2.67, 2.08], [4.87, 8.95, 4.64], [3.17, 0.47, 0.44], [3.28, 3.07, 9.66], [2.68, 9.18, 2.45], [5.61, 1.51, 10.53], [7.96, 4.44, 4.86], [7.27, 0.22, 8.75], [0.89, 0.74, 5.81], [10.4, 8.33, 2.08], [4.09, 4.86, 7.97], [8.18, 2.62, 9.87], [9.8, 4.69, 8.18], [0.25, 1.5, 0.04], [5.29, 10.01, 2.0], [1.82, 5.05, 7.03], [1.28, 9.26, 10.52], [6.45, 7.49, 6.51], [10.39, 3.49, 5.81], [9.89, 4.31, 0.31], [9.58, 9.5, 9.85], [1.17, 0.09, 8.19], [5.56, 2.45, 8.0], [9.27, 8.25, 4.62], [3.65, 8.05, 0.13]], "O": [[4.66, 1.25, 4.55], [10.53, 5.11, 2.75], [7.59, 8.84, 2.78], [8.34, 6.06, 2.15], [5.59, 3.75, 3.56], [1.79, 3.66, 1.42], [6.97, 1.59, 3.09], [9.34, 0.06, 2.87], [4.39, 2.04, 2.21], [4.62, 7.36, 2.49], [1.33, 7.66, 4.32], [6.03, 6.28, 4.2], [7.63, 0.22, 0.85], [2.4, 2.52, 7.29], [10.28, 6.21, 5.85], [2.05, 6.68, 2.04], [5.5, 4.32, 5.96], [0.81, 8.61, 6.61], [6.72, 8.14, 0.59], [7.96, 7.84, 8.59], [5.53, 6.99, 9.02], [3.05, 7.19, 8.23], [3.84, 6.69, 5.74], [1.6, 4.74, 9.52]], "Si": [[2.67, 4.24, 0.19], [9.66, 5.64, 1.36], [5.62, 4.16, 7.55], [0.27, 2.04, 4.91], [3.21, 6.0, 7.03], [0.38, 3.51, 2.54], [0.09, 10.18, 6.87], [10.42, 8.37, 0.29], [2.78, 9.43, 0.66], [7.25, 1.17, 10.13], [6.81, 6.83, 8.03], [2.64, 3.88, 8.15], [9.2, 9.03, 3.12], [5.46, 2.13, 3.44], [4.66, 2.2, 9.38], [4.62, 0.8, 1.18], [2.18, 0.95, 6.97], [6.83, 9.47, 1.42], [3.5, 6.88, 1.37], [4.85, 10.55, 5.62], [8.69, 3.12, 5.61], [6.34, 4.69, 4.65], [4.06, 6.83, 9.56], [0.42, 0.05, 9.78], [8.25, 3.75, 8.42], [1.42, 8.02, 2.76], [5.31, 7.38, 5.32], [4.33, 8.98, 3.01], [0.12, 7.75, 5.4], [0.18, 4.85, 6.69], [10.52, 5.23, 9.62], [8.63, 1.52, 3.12], [8.41, 9.44, 8.6], [6.89, 1.25, 7.37], [9.57, 2.61, 0.36]]}}, "density": {"method": "The volume that VASP's r²SCAN+rVV10 gave after the learned potential's quench.", "known_error": "It was 4% from the measured density (root mean square) in 45 oxide glasses and dense films.", "g_per_cm3": 2.77}, "thermal_conductivity": {"method": "Calculated by the harmonic theory of Allen and Feldman, in r²SCAN+rVV10 without spin, by our plane-wave PAW DFT code. That relaxed the cell's atoms again at its volume, to 0.003 eV/Å, and found its force constants by perturbation theory, at 500 eV and Γ. They were interpolated to 4×4×4 wavevectors, with the long-ranged forces of the Born charges. A mode's diffusivity sums its couplings to the others by the heat flux, and we gave that sum's delta function a Gaussian's standard deviation of 1.7 meV, which is four spacings of the lower half of the modes. The modes have Bose–Einstein statistics, and the structure is frozen at every temperature. Anharmonicity, the long free paths of sound waves, any electrons' heat and a film's interfaces are left out.", "known_error": "It usually reads low, and it failed its check on films. For about 55 bulk oxide glasses at room temperature, it gave a median 0.8 of the measured value, and 0.65 to 1.1 for eight in ten. About a quarter of those were measured as diffusivities, which we multiplied by our own heat capacities. For 19 oxide and nitride films the median was 0.8 too, but that range was 0.5 to 1.6, and it predicted the changes between one laboratory's films no better than assuming none. In–Zn and In–Ga–Zn oxides read 0.45 to 0.75, and no oxide of Hf or Zr could be checked. Other temperatures are nearly unchecked, and the cold values can be much lower still, as Si₃N₄'s was at 100 K.", "cautions": ["Some of these results are doubtful; see the notes after them."], "at_300_k_w_per_m_k": 1.2, "along_x_y_and_z_at_300_k_w_per_m_k": [1.16, 1.29, 1.14], "by_temperature_w_per_m_k": {"100 K": 0.465, "150 K": 0.732, "200 K": 0.934, "250 K": 1.08, "300 K": 1.2, "400 K": 1.35, "500 K": 1.44, "600 K": 1.5}, "notes_on_the_results": {"cautions": ["In this cell, halving or doubling the Gaussian changes the value at 100 K by 10%."]}}, "dielectric_response": {"method": "Perturbation theory in r²SCAN+rVV10 by our DFT code, on a shifted 2×2×2 mesh, with the ions' part from the harmonic modes at Γ. One soft mode can dominate that part in a cell.", "known_error": "These weren't themselves checked against measurements. In 356 oxide cells both constants were a median 2% above those of a method in VASP, whose static constant erred by about 25% against measured oxides. That one was 1.6 to 1.8 times too high for five of nine films with much La or Zr, and only 0.4 to 0.6 of the four highest measured constants, those of Nb₂O₅, SrTa₂O₆, LaLuO₃ and a bismuth borate.", "electronic_dielectric_constant": 3.28, "static_dielectric_constant": 7.11, "mean_born_charges_e": {"Mg": 2.11, "N": -2.27, "O": -1.91, "Si": 3.21}}, "run_times": ["r²SCAN+rVV10 relaxation, perturbation theory with a field and Allen–Feldman sums in our DFT code (98 atoms): 355 s on 16 vCPUs (AMD EPYC)."]}